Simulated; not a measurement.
{"film": "amorphous In–Ga–Zn oxide (In:Ga:Zn = 3:2:1)", "defect": "one added H", "method": "Plane-wave PAW DFT in VASP 6.6.1, with the potentials In_d, Ga_d_GW, Zn, O and H, at 450 eV, in a periodic amorphous cell of about 72 metal atoms, made self-consistent at the one k-point (¼, ¼, ¼). Each run begins with a rough one in PBEsol, which in a charged cell gives a BRMIX warning, as it starts from neutral atoms. Every run is a single point at a structure that r²SCAN relaxed in our DFT code, in a cell that a learned potential had quenched. A defect's structure is a minimum from a search about one site. It needn't be the lowest there, nor its charge the stable one. The cell has one defect for about 100 O, and a uniform background cancels any charge. Its O are matched to the perfect film's by the least movement, which also names any vacant site, and a distance from the defect is from the nearest of that site and its H. r²SCAN and LAK are meta-GGAs, and HSE06 is a screened hybrid. A quadrupole coupling, as NMR sees it, is C_Q = eQV_zz/h, where V_zz is the largest principal value in size of the electric field gradient at the nucleus, with the atoms at rest and no spin. η is that tensor's asymmetry, from 0 to 1, and near 1 the sign of C_Q means little. Q is 2.85783 for ²H, −25.58 for ¹⁷O, 772 for ¹¹⁵In, 107 for ⁷¹Ga and 122 for ⁶⁷Zn, in mb (Pyykkö, Mol. Phys. 116, 1328, 2018), the last good to 8%. The cores are frozen, so their polarisation is left out. The atoms described are any H, any hydroxyl's O, the nearest metal to any H on metal and, where electrons are trapped, the nearby metal or pair of metals whose spheres gain most s electrons in r²SCAN. Beside an H, those must also match the metals that hold the electrons in our DFT code. If that leaves no O or no metal, the most changed one is added, which is that within 4 Å whose 1s level the defect moves most, up or down. In, Ga and Zn count as bonded to O within 2.65, 2.35 and 2.5 Å, and to H within 2.45, 2.2 and 2.25, and H to O within 1.3.", "film's_making": "The film is modelled by 8 cubic, periodic and stoichiometric cells of 174 atoms, with no surface and no hydrogen of their own. A learned potential cooled each from a melt, at 10 K/ps from 1,900 to 700 K, at no pressure. r²SCAN relaxed the cells to zero pressure, though a cube keeps a shear stress of about 1 GPa, and aged them: it put a vacancy (neutral, and +2) or a proton at each O, or a hydride beside each metal atom, relaxed, undid that and relaxed again, and kept any form that was over 0.04 eV lower with no O–O or metal–metal bond. A wider search can still find lower ones. A sputtered or ALD film isn't made so, and its structure may differ.", "known_errors": "Against PySCF's r²SCAN with all electrons in 11 small molecules, the gradients at In, Ga and Zn were on average 10 to 12% too small with the usual potentials, and 2 to 4% with semicore ones, which free the next s and p shells. With either they were about 4% too small at O, and 3% too large at H. In four cells of amorphous InGaZnO₄, semicore potentials raised In's by 10%, Ga's by 9% and Zn's by 4%. No value here is corrected for that. In five defects' cells with the usual potentials, a cutoff of 600 eV or four k-points moved an element's in r²SCAN by under 1% on average. No larger cell was tried, and no second code has repeated a film.", "lab_check": "Against seven measured couplings of Zn, Ga and O in crystalline oxides and hydroxides, r²SCAN's median miss was 20%, which misses our bar of 15%, LAK's 20% and HSE06's 18%. r²SCAN's were 20 to 26% too small at three Ga, 43% at the one Zn, and up to 17% too large at three O. With semicore potentials, which we tried afterwards, its median miss was 18%. We found none at In or H, or in a film.", "series": "Quadrupole couplings: added H atoms in amorphous In–Ga–Zn oxide (In:Ga:Zn = 3:2:1)", "cell": {"name": "cell 3, site 121", "atoms_with_no_defect": "In36 Ga24 Zn12 O102", "side_Å": 12.99, "film's_density_g/cm³": 6.15}, "charge": "−1", "hydrogen_is": "H on metal", "atoms_within_4_Å_of_the_defect_or_described_below,_by_their_numbers_in_this_cell,_xyz_in_Å": "H 174: 0.00 0.00 0.00; Ga 37: 0.84 0.75 1.23; Zn 61: 0.89 -0.38 -1.39; O 99: -1.90 0.51 -1.22; Ga 36: -2.20 -0.90 -0.09; O 110: 2.18 1.04 -0.22; O 163: 0.71 -1.12 2.05; O 161: -1.05 -2.20 -0.65; O 139: -1.87 -0.37 1.72; O 158: -0.10 2.35 1.07; O 109: 2.04 -1.76 -0.69; In 1: 0.64 -2.80 0.51; In 4: -1.70 2.38 -0.31; O 125: 0.76 0.33 -3.11; Ga 38: -0.97 -1.56 2.81; O 123: -0.27 2.86 -1.83; Zn 70: 1.76 2.94 -0.75; O 121: 1.96 1.14 2.67; In 35: -1.15 1.18 -3.13; Ga 47: 3.62 -0.11 -0.04; O 103: -1.00 -3.18 1.98", "about_this_form": ["This form came from a search for H on metal, which usually isn't the lowest at this charge: in r²SCAN a hydroxyl beside a metal–metal bond is often lower."], "nuclei": [{"nucleus": "²H of atom 174", "is": "an H on metal", "neighbours_(and_how_many_O_each_metal_has)": "Ga at 1.67 Å (4 O), Zn at 1.69 Å (3 O); nearest O at 2.32 and 2.42 Å", "C_Q_MHz": {"r²SCAN": 0.054, "LAK": 0.055, "HSE06": 0.057}, "η": {"r²SCAN": 0.77, "LAK": 0.77, "HSE06": 0.76}}, {"nucleus": "¹⁷O of atom 161", "is": "the most changed O within 4 Å", "neighbours_(and_how_many_O_each_metal_has)": "Ga at 1.83 Å (4 O), In at 2.10 Å (6 O), In at 2.13 Å (6 O)", "from_the_defect_Å": 2.52, "in_the_perfect_film": "Ga at 1.87 Å (4 O), Zn at 2.14 Å (4 O), In at 2.14 Å (6 O), In at 2.21 Å (6 O)", "moved_from_there_Å": 0.15, "in_the_perfect_film_in_r²SCAN": {"C_Q_MHz": -2.83, "η": 0.98}, "C_Q_MHz": {"r²SCAN": 4.86, "LAK": 4.52, "HSE06": 5.08}, "η": {"r²SCAN": 0.75, "LAK": 0.79, "HSE06": 0.73}}, {"nucleus": "⁷¹Ga of atom 37", "is": "the nearest metal to an H on metal", "neighbours": "O at 1.86, 1.87, 1.99 and 2.04 Å; H at 1.67 Å; nearest metal Zn at 2.85 Å", "from_the_defect_Å": 1.67, "in_the_perfect_film": "O at 1.81, 1.84, 1.86 and 1.90 Å; nearest metal In at 2.95 Å", "moved_from_there_Å": 0.22, "in_the_perfect_film_in_r²SCAN": {"C_Q_MHz": -13.6, "η": 0.96}, "C_Q_MHz": {"r²SCAN": -23.1, "LAK": -23.5, "HSE06": -23.8}, "η": {"r²SCAN": 0.99, "LAK": 0.99, "HSE06": 1.0}}], "other_atoms_within_4_Å": {"columns": "the atom (and its neighbours), its distance from the defect in Å, C_Q in MHz in the perfect film in r²SCAN, the same here in r²SCAN, LAK and HSE06, and η here in r²SCAN", "rows": ["Zn 61 (3 O and 1 H, was 4 O) 1.69 27.1 31.5 32.3 32.7 0.92", "O 99 (In2Ga) 2.32 4.44 5.66 5.38 5.86 0.78", "Ga 36 (4 O) 2.38 -17.6 19.4 19.5 20.0 0.30", "O 110 (Ga2Zn2, was Ga2Zn) 2.42 5.66 3.89 3.72 4.01 0.95", "O 163 (In2Ga2) 2.44 3.12 2.02 2.03 2.02 0.95", "O 139 (InGa2) 2.57 4.39 4.12 3.83 4.29 0.66", "O 158 (InGa2) 2.58 5.49 4.76 4.47 4.96 0.62", "O 109 (In2Zn, was In2GaZn) 2.78 2.55 3.77 3.54 3.95 0.26", "In 1 (6 O) 2.92 268 190 189 200 0.80", "In 4 (6 O) 2.94 150 189 187 199 0.13", "O 125 (InZn2) 3.22 6.31 5.59 5.36 5.69 0.56", "Ga 38 (4 O) 3.36 21.2 15.9 15.9 16.6 0.28", "O 123 (In2GaZn) 3.40 3.64 -3.96 -3.75 -4.13 0.85", "Zn 70 (5 O) 3.50 7.8 4.5 4.7 4.9 0.53", "O 121 (InGa2) 3.50 4.06 4.46 4.12 4.65 0.23", "In 35 (5 O) 3.54 -265 267 262 279 0.85", "Ga 47 (4 O, was 5 O) 3.62 12.1 12.4 12.4 12.8 0.43", "O 103 (In2Ga) 3.88 3.85 3.74 -3.45 3.97 0.98"]}, "run_times": ["r²SCAN ground state, with core levels and field gradients, in VASP, 2 runs (174 to 175 atoms): 403 to 928 s each on 16 vCPUs (AMD EPYC).", "LAK ground state, with core levels and field gradients, in VASP (175 atoms): 652 s on 16 vCPUs (AMD EPYC).", "HSE06 ground state, with core levels and field gradients, in VASP (175 atoms): 4,758 s on 16 vCPUs (AMD EPYC)."]}